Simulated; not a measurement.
{"formula": "MgAl2Te3Se", "space_group": "P1", "property": "orbital make-up of the electronic states", "method": {"name": "r²SCAN+rVV10, with Löwdin's projections of the states", "program": "our DFT code", "known_error": "In our tests on 61 crystals, our DFT code and VASP agreed within 0.05 eV on a centre and 1 point on a share nine times in ten, but another choice of orbitals often changes a share by 10 to 60% of itself, and typically moves a centre by 0.1 eV, or by 0.3 for an early metal's d and 0.7 for a metal's p."}, "notes": ["Our DFT code projects the states on free atoms' orbitals, made orthogonal by Löwdin's method, and our own script averages over energy, so counts and shares are approximate.", "A shell's centre is the mean energy of the middle 80% of its filled states, over all its element's atoms, and its marks are the means around their 10% and 90% points. Its count includes its share of the bonds, so a formally empty shell has one too.", "Energies are from the valence-band top, and states are counted down to −17 eV. A shell may have gaps between its marks, so its centre is a mean and needn't be a level. Weight in a distant band can pull a mark far out, and the centre too.", "The shares of the highest filled and the lowest empty state are means over any states that are degenerate with them. Those within 0.3 eV can differ, since a flatter band nearby can outweigh that state.", "The rest of the states lies in shells that aren't named, such as most elements' outer s, or in no orbital, as between the atoms. At the lowest empty state it is so large that the named shells are a poor description. Most metals' empty p shells aren't projected on, so their neighbours' counts and shares take in part of that weight.", "These states are calculated without spin–orbit coupling, which would split Se 4p and Te 5p.", "The remaining notes are on the crystal's structure and ground state.", "The gap in r²SCAN+rVV10 is typically 20 to 30% too narrow, by our tests.", "With spin–orbit coupling a gap in r²SCAN+rVV10 is usually too narrow, so it needn't be nearer the real one than the gap without."], "values": {"filled_shells": {"Al 3p": {"electrons_per_atom": 1.8, "centre_eV": null, "lower_mark_eV": null, "upper_mark_eV": -1.2}, "Te 5s": {"electrons_per_atom": 1.7, "centre_eV": -10.47, "lower_mark_eV": -11.0, "upper_mark_eV": -6.9}, "Te 5p": {"electrons_per_atom": 4.6, "centre_eV": -1.78, "lower_mark_eV": -4.2, "upper_mark_eV": -0.3}, "Se 4p": {"electrons_per_atom": 4.8, "centre_eV": -2.49, "lower_mark_eV": -4.8, "upper_mark_eV": -0.8}}, "shares_within_0.3_eV_of_the_valence_band_top_percent": {"Te 5p": 84, "Se 4p": 8, "Al 3p": 4, "Te 5s": 2, "the rest": 3}, "shares_within_0.3_eV_of_the_conduction_band_bottom_percent": {"Al 3p": 44, "Te 5p": 11, "Te 5s": 5, "Se 4p": 3, "the rest": 37}, "shares_of_the_highest_filled_state_percent": {"Te 5p": 84, "Se 4p": 8, "Al 3p": 3, "Te 5s": 1, "the rest": 3}, "shares_of_the_lowest_empty_state_percent": {"Al 3p": 42, "Te 5p": 8, "Te 5s": 5, "Se 4p": 5, "the rest": 40}}, "structure": {"cell": {"a": 6.065, "b": 6.126, "c": 7.12, "alpha": 115.15, "beta": 113.92, "gamma": 90.99}, "sites": [["Mg", "1a", 0, 0, 0], ["Al", "1a", 0.5259, 0.5261, 0.0039], ["Al", "1a", 0.7603, 0.286, 0.5198], ["Te", "1a", 0.1463, 0.1438, 0.7357], ["Te", "1a", 0.4037, 0.8854, 0.2825], ["Te", "1a", 0.9043, 0.4293, 0.2813], ["Se", "1a", 0.6249, 0.6222, 0.7473]], "relaxed_in": "r²SCAN+rVV10", "starting_structure": "a calculated one from the Open Quantum Materials Database"}, "ground_state": {"method": "r²SCAN+rVV10", "program": "our DFT code", "energy_above_hull_meV_per_atom": 10, "magnetic_order": "none"}, "notes_on_the_results": {"notes": ["Part of Al 3p lies far down, among the s bands, which pull its lower mark down to −11.3 eV, and can pull its centre too, which comes out at −4.63 eV, so neither is given as a value."]}, "run_times": {"this_property": ["Our DFT code, r²SCAN+rVV10 single point with density of states (7 atoms, 5×5×5 k-mesh, 1,210-point k-mesh for the density of states): 67 s on 16 vCPUs (AMD EPYC)."]}}